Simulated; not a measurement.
{"series": "Ions by the loss of SMe from Ga(SMe)X2, in the gas", "what_changes": "the ligand X", "about": "These values are gathered from the members' own records, and the series may have further members that aren't given here. A pair of members is compared in the methods that have both. The methods disagree on it if two put it in opposite orders, each by more than any stated margin, and it's otherwise too close to tell if one is within that margin. Signs are counted likewise. A percentage is null where the mean size is within the margin. Agreement between methods doesn't show that they're right.", "quantities": [{"quantity": "the threshold at 0 K of dissociative attachment, with the electron on what is lost, in eV", "methods_and_checks": ["A threshold is the least energy that an electron has to bring for the parts at rest, with no barrier or resonance calculated, and a negative one means that the step gives out energy. Single points in PySCF, in a triple-zeta basis with diffuse functions (quadruple zeta for CCSD(T)), on ωB97X-D3(BJ) structures, with a shared spin–orbit shift and, unless the value is vertical, zero-point energy. A member may never have been made. Each ion has the lowest form that any start reached. Other isomers weren't searched for, and may lie lower. Thresholds of attachment aren't checked against measurements."], "members": [{"member": "e⁻ + GaH2(SMe) → GaH2 + SMe⁻ (X = H)", "ωB97M-V": 1.72, "PBE0-D3(BJ)": 1.79, "r²SCAN-D4": 1.77, "B2GP-PLYP-D3(BJ)": 1.84, "CCSD(T)": 1.78}, {"member": "e⁻ + GaMe2(SMe) → GaMe2 + SMe⁻ (X = Me)", "ωB97M-V": 1.76, "PBE0-D3(BJ)": 1.82, "r²SCAN-D4": 1.78, "B2GP-PLYP-D3(BJ)": 1.86, "CCSD(T)": 1.85}, {"member": "e⁻ + GaCl2(SMe) → GaCl2 + SMe⁻ (X = Cl)", "ωB97M-V": 1.44, "PBE0-D3(BJ)": 1.5, "r²SCAN-D4": 1.46, "B2GP-PLYP-D3(BJ)": 1.56, "CCSD(T)": 1.54}], "agreement": {"margin": 0.05, "all methods": {"on_each_member's_sign": {"agree": 3, "disagree": 0}, "on_each_pair's_order": {"agree": 2, "disagree": 0, "too_close_to_tell": 1}}, "PBE0-D3(BJ) against ωB97M-V": {"on_each_member's_sign": {"agree": 3, "disagree": 0}, "on_each_pair's_order": {"agree": 2, "disagree": 0, "too_close_to_tell": 1}, "mean_difference": 0.0633, "mean_absolute_difference_as_percent_of_the_mean_size": 3.9, "mean_absolute_difference_in_changes_between_members_as_percent_of_their_mean_size": 3.1}, "r²SCAN-D4 against ωB97M-V": {"on_each_member's_sign": {"agree": 3, "disagree": 0}, "on_each_pair's_order": {"agree": 2, "disagree": 0, "too_close_to_tell": 1}, "mean_difference": 0.03, "mean_absolute_difference_as_percent_of_the_mean_size": 1.8, "mean_absolute_difference_in_changes_between_members_as_percent_of_their_mean_size": 9.4}, "B2GP-PLYP-D3(BJ) against ωB97M-V": {"on_each_member's_sign": {"agree": 3, "disagree": 0}, "on_each_pair's_order": {"agree": 2, "disagree": 0, "too_close_to_tell": 1}, "mean_difference": 0.113, "mean_absolute_difference_as_percent_of_the_mean_size": 6.9, "mean_absolute_difference_in_changes_between_members_as_percent_of_their_mean_size": 6.3}, "CCSD(T) against ωB97M-V": {"on_each_member's_sign": {"agree": 3, "disagree": 0}, "on_each_pair's_order": {"agree": 2, "disagree": 0, "too_close_to_tell": 1}, "mean_difference": 0.0833, "mean_absolute_difference_as_percent_of_the_mean_size": 5.1, "mean_absolute_difference_in_changes_between_members_as_percent_of_their_mean_size": 12.5}}}, {"quantity": "the threshold at 0 K of dissociative ionisation, in eV", "methods_and_checks": ["A threshold is the least energy that an electron has to bring for the parts at rest, with no barrier or resonance calculated, and a negative one means that the step gives out energy. Single points in PySCF, in a triple-zeta basis with diffuse functions (quadruple zeta for CCSD(T)), on ωB97X-D3(BJ) structures, with a shared spin–orbit shift and, unless the value is vertical, zero-point energy. A member may never have been made. Each ion has the lowest form that any start reached. Other isomers weren't searched for, and may lie lower. The check that follows covers only the members that are marked as within it. On 16 measured thresholds of dissociative ionisation (of halomethanes, three hydrides and three carbonyls), ωB97M-V is off by a mean of 0.25 eV (2.1%), which passes the limit of 3% that was set beforehand, as do its trends."], "members": [{"member": "e⁻ + GaH2(SMe) → GaH2⁺ + SMe + 2 e⁻ (X = H)", "ωB97M-V": 10.48, "PBE0-D3(BJ)": 10.53, "r²SCAN-D4": 10.63, "B2GP-PLYP-D3(BJ)": 10.51, "CCSD(T)": 10.58}, {"member": "e⁻ + GaMe2(SMe) → GaMe2⁺ + SMe + 2 e⁻ (X = Me)", "ωB97M-V": 9.44, "PBE0-D3(BJ)": 9.42, "r²SCAN-D4": 9.49, "B2GP-PLYP-D3(BJ)": 9.46, "CCSD(T)": 9.61}, {"member": "e⁻ + GaCl2(SMe) → GaCl2⁺ + SMe + 2 e⁻ (X = Cl)", "ωB97M-V": 11.37, "PBE0-D3(BJ)": 11.37, "r²SCAN-D4": 11.43, "B2GP-PLYP-D3(BJ)": 11.39, "CCSD(T)": 11.46}], "agreement": {"margin": 0.05, "all methods": {"on_each_member's_sign": {"agree": 3, "disagree": 0}, "on_each_pair's_order": {"agree": 3, "disagree": 0}}, "PBE0-D3(BJ) against ωB97M-V": {"on_each_member's_sign": {"agree": 3, "disagree": 0}, "on_each_pair's_order": {"agree": 3, "disagree": 0}, "mean_difference": 0.01, "mean_absolute_difference_as_percent_of_the_mean_size": 0.2, "mean_absolute_difference_in_changes_between_members_as_percent_of_their_mean_size": 3.6}, "r²SCAN-D4 against ωB97M-V": {"on_each_member's_sign": {"agree": 3, "disagree": 0}, "on_each_pair's_order": {"agree": 3, "disagree": 0}, "mean_difference": 0.0867, "mean_absolute_difference_as_percent_of_the_mean_size": 0.8, "mean_absolute_difference_in_changes_between_members_as_percent_of_their_mean_size": 5.2}, "B2GP-PLYP-D3(BJ) against ωB97M-V": {"on_each_member's_sign": {"agree": 3, "disagree": 0}, "on_each_pair's_order": {"agree": 3, "disagree": 0}, "mean_difference": 0.0233, "mean_absolute_difference_as_percent_of_the_mean_size": 0.2, "mean_absolute_difference_in_changes_between_members_as_percent_of_their_mean_size": 0.5}, "CCSD(T) against ωB97M-V": {"on_each_member's_sign": {"agree": 3, "disagree": 0}, "on_each_pair's_order": {"agree": 3, "disagree": 0}, "mean_difference": 0.12, "mean_absolute_difference_as_percent_of_the_mean_size": 1.2, "mean_absolute_difference_in_changes_between_members_as_percent_of_their_mean_size": 4.1}}}, {"quantity": "the threshold at 0 K of dissociative attachment, with the electron on what remains, in eV", "methods_and_checks": ["A threshold is the least energy that an electron has to bring for the parts at rest, with no barrier or resonance calculated, and a negative one means that the step gives out energy. Single points in PySCF, in a triple-zeta basis with diffuse functions (quadruple zeta for CCSD(T)), on ωB97X-D3(BJ) structures, with a shared spin–orbit shift and, unless the value is vertical, zero-point energy. A member may never have been made. Each ion has the lowest form that any start reached. Other isomers weren't searched for, and may lie lower. Thresholds of attachment aren't checked against measurements."], "members": [{"member": "e⁻ + GaH2(SMe) → GaH2⁻ + SMe (X = H)", "ωB97M-V": 2.34, "PBE0-D3(BJ)": 2.37, "r²SCAN-D4": 2.36, "B2GP-PLYP-D3(BJ)": 2.48, "CCSD(T)": 2.39}, {"member": "e⁻ + GaMe2(SMe) → GaMe2⁻ + SMe (X = Me)", "ωB97M-V": 2.58, "PBE0-D3(BJ)": 2.63, "r²SCAN-D4": 2.6, "B2GP-PLYP-D3(BJ)": 2.66, "CCSD(T)": 2.6}, {"member": "e⁻ + GaCl2(SMe) → GaCl2⁻ + SMe (X = Cl)", "ωB97M-V": 0.13, "PBE0-D3(BJ)": 0.22, "r²SCAN-D4": 0.22, "B2GP-PLYP-D3(BJ)": 0.25, "CCSD(T)": 0.24}], "agreement": {"margin": 0.05, "all methods": {"on_each_member's_sign": {"agree": 3, "disagree": 0}, "on_each_pair's_order": {"agree": 3, "disagree": 0}}, "PBE0-D3(BJ) against ωB97M-V": {"on_each_member's_sign": {"agree": 3, "disagree": 0}, "on_each_pair's_order": {"agree": 3, "disagree": 0}, "mean_difference": 0.0567, "mean_absolute_difference_as_percent_of_the_mean_size": 3.4, "mean_absolute_difference_in_changes_between_members_as_percent_of_their_mean_size": 2.4}, "r²SCAN-D4 against ωB97M-V": {"on_each_member's_sign": {"agree": 3, "disagree": 0}, "on_each_pair's_order": {"agree": 3, "disagree": 0}, "mean_difference": 0.0433, "mean_absolute_difference_as_percent_of_the_mean_size": 2.6, "mean_absolute_difference_in_changes_between_members_as_percent_of_their_mean_size": 2.9}, "B2GP-PLYP-D3(BJ) against ωB97M-V": {"on_each_member's_sign": {"agree": 3, "disagree": 0}, "on_each_pair's_order": {"agree": 3, "disagree": 0}, "mean_difference": 0.113, "mean_absolute_difference_as_percent_of_the_mean_size": 6.7, "mean_absolute_difference_in_changes_between_members_as_percent_of_their_mean_size": 2.4}, "CCSD(T) against ωB97M-V": {"on_each_member's_sign": {"agree": 3, "disagree": 0}, "on_each_pair's_order": {"agree": 3, "disagree": 0}, "mean_difference": 0.06, "mean_absolute_difference_as_percent_of_the_mean_size": 3.6, "mean_absolute_difference_in_changes_between_members_as_percent_of_their_mean_size": 3.7}}}]}